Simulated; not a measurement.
{"formula": "Bi6Ti3MoO18", "space_group": "P1", "property": "spin–orbit splittings at the band edges", "method": {"name": "r²SCAN with spin–orbit coupling", "program": "dft", "known_error": "In our tests on 11 semiconductors with no atom heavier than tellurium, r²SCAN's split-off energies were typically 5% under the measured ones (in Carrier and Wei, arXiv:cond-mat/0403409), while its gaps are usually too narrow, and its spin splittings have had only one test against measurement (Sakano et al., arXiv:1205.3005)."}, "notes": ["The bands, and so the gap, were made self-consistent with spin–orbit coupling, with no atom moved.", "Coordinates of k are in the reciprocal axes of the conventional cell."], "structure": {"cell": {"a": 5.38, "b": 5.434, "c": 12.857, "alpha": 90.22, "beta": 101.76, "gamma": 89.95}, "sites": [["Bi", "1a", 0, 0, 0], ["Bi", "1a", 0.0545, 0.4996, 0.2022], ["Bi", "1a", 0.2609, 0.5013, 0.5866], ["Bi", "1a", 0.4579, 0.5191, -0.0007], ["Bi", "1a", 0.5963, 0.0157, 0.2058], ["Bi", "1a", 0.7419, 0.0021, 0.591], ["Ti", "1a", 0.1697, 0.9506, 0.4245], ["Ti", "1a", 0.3489, 0.9668, 0.775], ["Ti", "1a", 0.6781, 0.4482, 0.4249], ["Mo", "1a", 0.8446, 0.455, 0.7784], ["O", "1a", 0.0402, 0.697, 0.7415], ["O", "1a", 0.0539, 0.9522, 0.2866], ["O", "1a", 0.1076, 0.2085, 0.7429], ["O", "1a", 0.2596, 0.7307, 0.1021], ["O", "1a", 0.2782, 0.2347, 0.1023], ["O", "1a", 0.3381, 0.9033, 0.6142], ["O", "1a", 0.3534, 0.9151, 0.917], ["O", "1a", 0.3848, 0.6358, 0.4396], ["O", "1a", 0.4783, 0.1362, 0.4416], ["O", "1a", 0.5641, 0.6299, 0.7829], ["O", "1a", 0.6479, 0.1406, 0.7822], ["O", "1a", 0.6567, 0.4332, 0.2865], ["O", "1a", 0.6953, 0.4066, 0.6119], ["O", "1a", 0.7635, 0.7346, 0.1023], ["O", "1a", 0.7818, 0.2368, 0.1035], ["O", "1a", 0.9192, 0.709, 0.4693], ["O", "1a", 0.9738, 0.21, 0.4705], ["O", "1a", 0.9813, 0.438, 0.918]], "relaxed_in": "r²SCAN", "starting_structure": "a guess, made by putting other elements into another crystal's structure, and relaxing or resizing it with learned potentials"}, "values": {"r²SCAN_gap_without_the_coupling_eV": 2.42, "r²SCAN_gap_with_the_coupling_eV": 2.41, "valence_top_at": "near k = (0.25, 0.06, −0.17)", "conduction_bottom_at": "near k = (−0.15, 0.02, 0.54)", "valence_spin_splitting_meV": 9, "conduction_spin_splitting_meV": 40, "conduction_spin_splitting_coefficient_α_eV_Å": 0.14}, "ground_state": {"method": "r²SCAN", "program": "dft", "energy_above_hull_meV_per_atom": 5, "magnetic_order": "none"}, "notes_on_the_results": {"notes": ["Without the coupling, neither edge is a threefold level that lies clear of the other bands, so no split-off energy is given.", "Spins at the valence edge: the band's two branches lie 9.3 meV apart. The edge is a valley away from the k-points at which time reversal makes them meet, so it has no linear coefficient. Of such points the band comes nearest to the edge at the zone-boundary point k = (0.5, 0.5, 0), 52 meV lower, near which its branches part by 2αk, with α of 0.20 eV Å roughly along [1 3 0] and next to nothing across it.", "Spins at the conduction edge: the band's two branches lie 40 meV apart. The edge lies 0.173 Å⁻¹ from the zone-boundary point k = (0, 0, 0.5), where time reversal makes them meet, and 12 meV lower than the band there. Near that point they part by 2αk, with a linear coefficient α of 0.14 eV Å roughly along [3 1 0], 0.05 along [1 −3 −1], and next to nothing at right angles to both. The spins turn the opposite way to k as k goes round the point, in Dresselhaus's pattern. Their component along any one axis makes up at most 87% of their squared length, with each direction of k weighted by its splitting squared. Rashba's pattern makes up 4% of the spins' squared length, with the same weights.", "The remaining notes are on the crystal's structure and ground state.", "Without spin–orbit coupling, a wide gap in r²SCAN of an oxide of Bi is typically within about 10% of the measured edge of absorption."]}, "run_times": {"this_property": ["r²SCAN+SOC single point with band energies (28 atoms, 30 k-points, with a search for the band edges over many further k-points): 2.5 min on 16 vCPUs (AMD EPYC)."]}}